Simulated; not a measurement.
{"formula": "CsVOF4", "space_group": "Pnma", "property": "band gap", "method": {"name": "HSE06, without phonons or spin–orbit coupling, but for the values that name the coupling", "program": "dft"}, "notes": ["HSE06's band edges were sought on its k-mesh, at points where the ground state's bands lie at or near their edges, and where its own levels pointed to a narrower gap. So a place that symmetry doesn't fix is usually taken from those bands, and is only rough.", "Coordinates of k are in the reciprocal axes of the conventional cell."], "caution": "The crystal's structure or ground state is in some doubt; see the notes after the results.", "structure": {"cell": {"a": 5.556, "b": 6.275, "c": 13.956}, "sites": [["Cs", "4c", 0.0087, 0.25, 0.1288], ["V", "4c", 0.5256, 0.25, 0.8564], ["O", "4c", 0.2597, 0.25, 0.5798], ["F", "4c", 0.1565, 0.25, 0.7646], ["F", "4c", 0.2934, 0.25, 0.9455], ["F", "8d", 0.0219, 0.0318, 0.3372]], "relaxed_in": "r²SCAN", "starting_structure": "a measured one from the Crystallography Open Database"}, "values": {"band_gap_eV": 5.51, "gap_type": "direct", "valence_top_at": "near k = (0, 0.4, 0)", "conduction_bottom_at": "near k = (0, 0.4, 0)", "least_direct_gap_eV": 5.51, "band_gap_with_spin_orbit_eV": 5.51}, "ground_state": {"method": "r²SCAN", "program": "dft", "energy_above_hull_meV_per_atom": 0, "band_gap_eV": 3.92, "magnetic_order": "none"}, "notes_on_the_results": {"notes": ["The conduction bands are as low at the zone-boundary point k = (0, 0.5, 0), to within 0.01 eV.", "Spin–orbit coupling doesn't change the gap in r²SCAN on this structure, and so is taken not to change HSE06's.", "The remaining notes are on the crystal's structure and ground state.", "The crystal's relaxation moved far from the starting structure."], "on_the_method": {"known_error": "In our tests on 35 oxides of early transition metals to which it gave over 4 eV, HSE06's gap was always wider than the measured one, mostly an edge of absorption, by 1.0 eV on average."}}, "run_times": {"this_property": ["HSE06 single point with band energies (28 atoms, 18 k-points, bands at 7 k-points): 45 s on 16 vCPUs (AMD EPYC).", "r²SCAN+SOC single point with band energies (28 atoms, 24 k-points, with a search for the band edges over many further k-points): 23 s on 16 vCPUs (AMD EPYC).", "Together these used 18 vCPU-minutes.", "Of these, the runs added for a study of the band edges with spin–orbit coupling (methods run: r²SCAN+SOC) used 6.1 vCPU-minutes.", "A calculation may also rest on runs that weren't added for it."]}}